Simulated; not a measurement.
{"step": "SiH3Cl* → SiH2Cl* + H*", "covered_by": "I*, 8 in the cell, or 5.9 a nm²", "face": "C54-TiSi₂(111)", "about": "Part of a network of reactions for the thermal atomic layer deposition of TiSi2 on itself. The slab was cut from the crystal at rev-vdW-DF2's lattice (a = 4.805, b = 8.267, c = 8.541 Å), and is 6.9 Å thick, with its lowest 42% of atoms held and Si outermost. In rev-vdW-DF2 it had the lowest surface energy of 26 endings of 9 low-index faces that aren't polar, each in its smallest cell, at chemical potentials midway between those of the film's equilibria with its two neighbouring solids. In rev-vdW-DF2's tests of this slab with Cl, CO and an adatom, a finer k-mesh than the energies' moved an energy of adsorption by up to 0.01 eV (1.1%), a wider cell (where the site was the same) by 0.006 eV (0.5%), and more held layers by 0.04 eV (3.5%), where the percentages are of those energies' mean size. The film is taken to be this form of the crystal, though it may grow in another, or be amorphous.", "method": "Plane-wave PAW DFT in our DFT code. rev-vdW-DF2 made the structures and vibrations, from starts that learned potentials proposed, and r²SCAN+rVV10, optB88-vdW and RPBE are single points on those structures. optB88-vdW is close kin to rev-vdW-DF2, so their agreement shows little. RPBE has no dispersion, so it binds large fragments too weakly, to the slab and to each other. A star marks what is adsorbed. Energies are electronic, with no zero-point energy unless they say so. PET-MAD ran with D3 dispersion. The slab is Ti24Si48, with its lowest 30 atoms held, in a cell of 1.36 nm² by 25 Å, with a dipole correction. Its k-mesh is 2×2 shifted for structures and 3×3 for energies, which are extrapolated from a Gaussian smearing of 0.2 eV. Each energy had a search for lower electronic states. rev-vdW-DF2's also tested for a magnet, and the other methods have spin only where it found one. In a bond or a structure the slab's atoms are marked (s) and the layer's (l), and z is from the slab's highest atom under the layer alone. Atoms count as bonded within 1.22 times the sum of their covalent radii plus 0.1 Å, and hollows of different stacking aren't told apart. Wavenumbers are with the slab held still, so by the reduced mass the stretch of a bond to one of its atoms is too low, by up to about half where that atom is much the lighter. The layer is held still too, so the stretch of a heavy atom's bond to one of its light atoms can be several times too low. The layer's copies are spectators, and whatever the equation names is added to them. Every structure has that same count, which stay whole on the slab but are arranged anew, and its energy is taken against the layer alone, as its own search arranged it, which needn't be the lowest way. What is added can squeeze the spectators into the rest of a small cell, which can cost more than on a wide face at this coverage. Only a metal atom that is added, bare or in a complex, may bond to spectators, and not if one of its ligands is their like. Any other bond to one counts as another species, and so as another step. Whether such a layer would form, or last at a process's temperature, isn't tested here. Each reactant and product is at its lowest found, in a cell of its own with the whole layer. But SiH3Cl* was sought by landing the free molecule, so a lower form may lie behind a barrier. A path may pass through such a form, and the values still count from the given one.", "the_layer_alone_in_rev-vdW-DF2": {"copies_by_their_bonds": {"I to 1 Si and 1 Ti": 6, "I to 1 Si": 2}}, "search": "The learned potential PET-MAD began 18 scans and 40 guesses with the bonds half made, tried tops in 112 further arrangements of the spectators, and refined the lowest. DFT tried 3 of its lowest paths, and a lower one may exist. Moves between sites, of the spectators too, are taken to be faster than the step.", "known_errors": ["Against 15 barriers of small molecules on Ru, Rh, Ir and NiAl, derived from measurements (three are those of functionals that match molecular beams, one of them RPBE), the mean absolute error was 0.41 eV (46% of the mean size) in rev-vdW-DF2, 0.50 (55%) in r²SCAN+rVV10, 0.35 (39%) in optB88-vdW and 0.16 (18%) in RPBE. On average rev-vdW-DF2 put the 7 from the gas 0.56 eV (77%) too low, the 5 splittings on the surface 0.29 eV (31%) too low and the 3 recombinations 0.28 eV (22%) too high. In rev-vdW-DF2, 29 differences between them of over 0.2 eV (0.87 on average) were 58% off, and 86% had the right sign. So rev-vdW-DF2 missed our pass mark (0.2 eV and 25%, with differences under 50% off and 85% right in sign). RPBE met it. Trends between faces are barely tested. No measured case had a halogen, a precursor or a large ligand, or was on Mo or a silicide.", "That check is of clean faces. Among spectators only two values were checked, water's binding among O on Ru and CO's barrier to burning among O on Rh (with 0.44 of a layer, against the measured 0.5), and the mean absolute error was 0.18 eV (20% of the mean size) in rev-vdW-DF2, 0.33 (37%) in r²SCAN+rVV10, 0.18 (21%) in optB88-vdW and 0.27 (30%) in RPBE. These are too few for a pass.", "A lower arrangement may exist. A fragment that is no step's reactant has seldom had such a start.", "Of 161 random states and tops on covered faces, a search twice as long from another seed found one lower by over 0.1 eV for 29 (18%), by 1.12 eV at most, and only a higher one for 25. It found one for 1 of the 2 that had none.", "In 14 random cases with no spin in the narrower cells, VASP's r²SCAN+rVV10 gave the saddles' heights over their two ends within 0.008 eV of this program's on average (1.0% of their mean size), and 0.04 eV at worst."], "outcome": "The top is a saddle that was converged on DFT's forces, with a negative curvature along its mode. DFT relaxations from its two sides gave the structures before and after it. Those could stop at 0.05 eV/Å, so either may be a shelf and no true minimum.", "top_above_the_reactants_eV": {"covered": {"rev-vdW-DF2": 0.53, "r²SCAN+rVV10": 0.44, "optB88-vdW": 0.68, "RPBE": 0.95, "range": "0.51 eV, 78% of their mean size (0.24 eV without RPBE)"}}, "top_above_the_free_molecule_eV": {"covered": {"rev-vdW-DF2": 0.2, "r²SCAN+rVV10": 0.16, "optB88-vdW": 0.24, "RPBE": 1.3, "range": "1.14 eV, 240% of their mean size (0.08 eV without RPBE)", "signs": "agree"}}, "top_above_the_products_eV": {"covered": {"rev-vdW-DF2": 0.53, "r²SCAN+rVV10": 0.35, "optB88-vdW": 0.5, "RPBE": 0.25, "range": "0.28 eV, 69% of their mean size (0.18 eV without RPBE)"}}, "reaction_energy_eV": {"covered": {"rev-vdW-DF2": 0.01, "r²SCAN+rVV10": 0.09, "optB88-vdW": 0.18, "RPBE": 0.71, "range": "0.70 eV, 283% of their mean size (0.17 eV without RPBE)", "signs": "too near zero to tell"}}, "rates": {"about": "By transition-state theory, at kT/h over the highest in free energy of the top and the two sides, with no tunnelling, diffusion or count of equivalent paths. Where two fragments meet, a constant is per site, and is to be multiplied by both coverages. The adsorbate's atoms vibrate harmonically on a rigid slab, with imaginary modes and those under 50 cm⁻¹ raised to that, which understates the entropy of what is loosely bound. They leave out the layer's own vibrations and the entropy of its arrangements.", "°C": [200, 300, 400], "forward": {"rev-vdW-DF2_zero_point_change_to_the_top_eV": -0.04, "rev-vdW-DF2_prefactor_over_the_top_at_300_°C_per_s": "5.4e+10", "log10_rate_constant_per_s": {"rev-vdW-DF2": [5.5, 6.4, 7.0], "r²SCAN+rVV10": [6.5, 7.2, 7.7], "optB88-vdW": [4.0, 5.1, 5.9], "RPBE": [1.0, 2.7, 3.9], "range": [5.5, 4.5, 3.8], "range_without_RPBE": [2.5, 2.1, 1.8]}}, "backward": {"rev-vdW-DF2_zero_point_change_to_the_top_eV": -0.03, "rev-vdW-DF2_prefactor_over_the_top_at_300_°C_per_s": "7.1e+11", "log10_rate_constant_per_s": {"rev-vdW-DF2": [6.5, 7.5, 8.1], "r²SCAN+rVV10": [8.4, 9.0, 9.4], "optB88-vdW": [6.9, 7.7, 8.3], "RPBE": [9.5, 9.9, 10.2], "range": [3.0, 2.4, 2.1], "range_without_RPBE": [1.9, 1.5, 1.3]}}, "from_the_gas": {"about": "Of an ideal gas that is trapped at every collision, and then either leaves or takes this step, on 15 sites a nm². It assumes a free way to where the path begins, which may be a ready hole in the layer, so the real chance may be orders of magnitude lower.", "collisions_per_site_and_s_at_10_Pa": [9900.0, 9000.0, 8300.0], "log10_chance_per_collision_if_the_way_in_is_free": {"rev-vdW-DF2": [-6.5, -6.0, -5.7], "r²SCAN+rVV10": [-6.1, -5.7, -5.4], "optB88-vdW": [-6.9, -6.4, -5.9], "RPBE": [-18.2, -15.7, -13.9], "range": [12.1, 10.0, 8.5], "range_without_RPBE": [0.8, 0.7, 0.5]}}}, "in_rev-vdW-DF2": {"apart": {"SiH3Cl*": "it lies clear of the slab", "H*": "H to 1 Si", "SiH2Cl*": "Si to 1 Si"}, "along_the_path": {"before": {"eV_against_the_top_on_the_structures_mesh": -0.11, "parting_Si1–H3_Å": 1.55, "bonded": "H to 1 Ti"}, "top": {"eV_against_the_top_on_the_structures_mesh": 0.0, "parting_Si1–H3_Å": 1.78, "bonded": "Si to 1 Si and 1 Ti; H to 1 Si and 1 Ti"}, "after": {"eV_against_the_top_on_the_structures_mesh": -0.12, "parting_Si1–H3_Å": 2.61, "bonded": "Si to 2 Si and 1 Ti; H to 1 Si and 1 Ti"}}, "at_the_top": {"bonds_to_the_slab_Å": {"Si1–Ti(s)": [2.81], "Si1–Si(s)": [2.82], "H3–Ti(s)": [1.82], "H3–Si(s)": [1.86]}, "own_bonds_Å": {"Si1–H2": 1.49, "Si1–H3": 1.78, "Si1–H4": 1.49, "Si1–Cl5": 2.09}, "bader_charge_e": -0.41, "bader_charges_e": {"Si1": 2.12, "H2": -0.63, "H3": -0.51, "H4": -0.64, "Cl5": -0.75}, "work_function_eV": {"the_layer_alone": 4.99, "with_it": 5.17}, "wavenumbers_cm-1": "44 80 115 130 207 402 468 571 674 734 799 867 1494 2110 2131", "to_the_nearest_spectators_Å": ["H4–I(l) 3.06", "H2–I(l) 3.28", "Cl5–I(l) 3.55"], "structure_Å": "Si1 0.00 0.00 1.37; H2 -0.79 0.97 2.18; H3 -1.40 -0.61 0.45; H4 1.45 0.37 1.40; Cl5 -0.01 -1.74 2.53; Ti(s) -1.09 0.04 -1.23; Si(s) 0.16 2.15 -0.45; Si(s) -3.17 -0.93 -0.03; I(l) 4.38 -0.49 1.55; I(l) -3.06 3.20 1.38; I(l) 1.86 -4.59 1.52"}}, "notes": ["On the clean face's lowest proposed path DFT found no saddle, as it only falls towards the products, so there is no top to compare.", "In RPBE the reactant lies above the free molecule at this structure, so barriers and rates from that state mean little there."], "doubts": ["The barrier to getting through the layer from the gas has no estimate here, and may be what limits this step.", "Some of these results are doubtful; see the notes after them."], "notes_on_the_results": {"doubts": ["H*, with the layer, moves an atom of the slab by about 1.15 Å, so it doesn't simply lie on the face as that was cut.", "On a rigid slab the saddle has no imaginary mode, so its lowest one is left out of the rates.", "The top, with the layer, moves an atom of the slab by about 0.77 Å, so it doesn't simply lie on the face as that was cut."]}, "run_times": ["a search for a fragment's layers with the learned potential PET-MAD (90 atoms): 1,979 s on 16 vCPUs (AMD EPYC).", "anneals by molecular dynamics, and relaxations with a learned potential, and not DFT (80 atoms): 102 s on one shared H100.", "relaxations with a learned potential, and not DFT (80 atoms): 1 s on one shared H100.", "rev-vdW-DF2 relaxation of a slab in our DFT code, 5 runs (80 atoms): 59 to 98 s each on 16 vCPUs (AMD EPYC, Intel Xeon).", "rev-vdW-DF2 single point on a slab in our DFT code, with a search for lower electronic states, 4 runs (80 to 85 atoms): 37 to 368 s each on 16 vCPUs (AMD EPYC).", "a search for a fragment's poses with the learned potential PET-MAD (77 atoms): 206 s on 16 vCPUs (AMD EPYC).", "a search for a step's saddles with the learned potential PET-MAD, 2 runs (77 to 85 atoms): 791 to 2,054 s each on 16 vCPUs (AMD EPYC).", "a search for a fragment's poses among spectators with the learned potential PET-MAD (85 atoms): 883 s on 16 vCPUs (Intel Xeon).", "rev-vdW-DF2 search for a saddle and its ends in our DFT code, with the learned potential PET-MAD choosing the steps (85 atoms): 500 s on 16 vCPUs (AMD EPYC).", "r²SCAN+rVV10 single point on a slab in our DFT code, with a search for lower electronic states, 2 runs (80 to 85 atoms): 123 to 234 s each on 16 vCPUs (AMD EPYC, Intel Xeon).", "optB88-vdW single point on a slab in our DFT code, with a search for lower electronic states, 2 runs (80 to 85 atoms): 45 to 54 s each on 16 vCPUs (AMD EPYC, Intel Xeon).", "RPBE single point on a slab in our DFT code, with a search for lower electronic states, 2 runs (80 to 85 atoms): 40 to 53 s each on 16 vCPUs (Intel Xeon).", "rev-vdW-DF2 force constants of an adsorbate by finite differences in our DFT code (85 atoms): 335 s on 16 vCPUs (AMD EPYC)."]}